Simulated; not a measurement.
{"formula": "C9H14N4O4", "space_group": "P2_1", "property": "orbital make-up of the electronic states", "method": {"name": "r²SCAN+rVV10, with Löwdin's projections of the states", "program": "our DFT code", "known_error": "In our tests on 61 crystals, our DFT code and VASP agreed within 0.05 eV on a centre and 1 point on a share nine times in ten, but another choice of orbitals often changes a share by 10 to 60% of itself, and typically moves a centre by 0.1 eV, or by 0.3 for an early metal's d and 0.7 for a metal's p."}, "notes": ["Our DFT code projects the states on free atoms' orbitals, made orthogonal by Löwdin's method, and our own script averages over energy, so counts and shares are approximate.", "A shell's centre is the mean energy of the middle 80% of its filled states, over all its element's atoms, and its marks are the means around their 10% and 90% points. Its count includes its share of the bonds, so a formally empty shell has one too.", "Energies are from the valence-band top, and states are counted down to −12 eV. A shell may have gaps between its marks, so its centre is a mean and needn't be a level. Weight in a distant band can pull a mark far out, and the centre too.", "The shares of the highest filled and the lowest empty state are means over any states that are degenerate with them. Those within 0.3 eV can differ, since a flatter band nearby can outweigh that state.", "The rest of the states lies in shells that aren't named, such as most elements' outer s, or in no orbital, as between the atoms.", "The remaining notes are on the crystal's structure and ground state.", "In a crystal of molecules, the gap in r²SCAN+rVV10 was typically 35 to 45% narrower than by G₀W₀ in our tests."], "caution": "Some of these results are doubtful; see the notes after them.", "structure": {"cell": {"a": 8.467, "b": 7.519, "c": 8.936, "beta": 118.41}, "sites": [["C", "2a", 0.0397, -0.0028, 0.2725], ["C", "2a", 0.0705, 0.0028, 0.1223], ["C", "2a", 0.0828, 0.5104, 0.0503], ["C", "2a", 0.1248, 0.0059, 0.8489], ["C", "2a", 0.3663, 0.3547, 0.6799], ["C", "2a", 0.3724, 0.5516, 0.6379], ["C", "2a", 0.4572, 0, 0.0607], ["C", "2a", 0.4409, 0.2324, 0.5946], ["C", "2a", 0.4392, 0.6428, 0.8095], ["H", "2a", 0.0128, 0.6246, 0.7109], ["H", "2a", 0.0627, 0.3979, 0.7479], ["H", "2a", 0.0434, 0.0115, 0.6001], ["H", "2a", 0.1639, 0.9651, 0.387], ["H", "2a", 0.1817, 0.5875, 0.4035], ["H", "2a", 0.2761, 0.0067, 0.7179], ["H", "2a", 0.2274, 0.3174, 0.6428], ["H", "2a", 0.3237, 0.6784, 0.8263], ["H", "2a", 0.353, 0.2398, 0.4566], ["H", "2a", 0.4256, 0.7788, 0.3786], ["H", "2a", 0.4306, 0.5355, 0.254], ["H", "2a", 0.4689, 0.0143, 0.9456], ["H", "2a", 0.4679, 0.5682, 0.5898], ["H", "2a", 0.4801, 0.2606, 0.1753], ["O", "2a", 0.2028, 0.6202, 0.5182], ["O", "2a", 0.2386, 0.5154, 0.0704], ["O", "2a", 0.4488, 0.0523, 0.6473], ["O", "2a", 0.4685, 0.336, 0.8623], ["N", "2a", 0.0459, 0.5125, 0.1817], ["N", "2a", 0.1544, -0.0011, 0.7152], ["N", "2a", 0.2334, 0.0018, 0.1465], ["N", "2a", 0.2631, 0.0043, 0.011]], "relaxed_in": "r²SCAN+rVV10", "starting_structure": "a measured one from the Crystallography Open Database"}, "values": {"filled_shells": {"C 2p": {"electrons_per_atom": 2.6, "centre_eV": -5.17, "lower_mark_eV": -9.4, "upper_mark_eV": -1.7}, "H 1s": {"electrons_per_atom": 0.6, "centre_eV": -5.34, "lower_mark_eV": -10.0, "upper_mark_eV": -1.7}, "O 2p": {"electrons_per_atom": 4.7, "centre_eV": -3.12, "lower_mark_eV": -7.8, "upper_mark_eV": -0.2}, "N 2p": {"electrons_per_atom": 3.6, "centre_eV": -4.62, "lower_mark_eV": -10.3, "upper_mark_eV": -0.4}}, "shares_within_0.3_eV_of_the_valence_band_top_percent": {"O 2p": 47, "N 2p": 26, "C 2p": 19, "H 1s": 4, "the rest": 4}, "shares_within_0.3_eV_of_the_conduction_band_bottom_percent": {"N 2p": 48, "C 2p": 35, "O 2p": 10, "H 1s": 2, "the rest": 4}, "shares_of_the_highest_filled_state_percent": {"O 2p": 51, "N 2p": 22, "C 2p": 19, "H 1s": 5, "the rest": 3}, "shares_of_the_lowest_empty_state_percent": {"N 2p": 49, "C 2p": 33, "O 2p": 10, "H 1s": 3, "the rest": 5}}, "ground_state": {"method": "r²SCAN+rVV10", "program": "our DFT code", "energy_above_hull_meV_per_atom": 224, "magnetic_order": "none"}, "notes_on_the_results": {"notes": ["What a shell has below the lowest energy that is counted, as in the 2s bands of N, O and F, is left out, so its count can be short. That limit may run through a band here, so the marks and centres of H 1s and N 2p may depend on it.", "The remaining notes are on the crystal's structure and ground state.", "Its volume ends 8% smaller than in the measured structure from which it began. The calculation leaves out thermal and zero-point expansion."]}, "run_times": {"this_property": ["Our DFT code, r²SCAN+rVV10 single point with density of states (62 atoms, 4×4×4 k-mesh, 448-point k-mesh for the density of states): 2.6 min on 16 vCPUs (AMD EPYC)."]}}